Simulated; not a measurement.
{"subject": "A step of wet etching: the Ge–H bond of Ge(SiH₃)₂(OH)–H, attacked in water by H₂O₂, as an oxidant, with 3 further water molecules", "context": "The cluster is a free molecule that stands for one site of SiGe, with no lattice to hold it. The etchant is met in peroxide baths. Clusters and etchants are crossed systematically, so this needn't be a workable etch, and one step's rate isn't a film's etch rate.", "cluster_smiles": "[OH][Ge:1]([SiH3])([SiH3])[H:2]", "etchant_smiles": "[OH:3][OH:4]", "numbered_atoms": "1 is the centre, 2 leaves it, and 3 or an atom like it attacks, and parts from 4. Protons on N, O, S and halogens are free to move, so the names are of the starting forms.", "total_charge": 0, "method": {"search": "A learned potential (OrbMol-v2), with a correction for the solvent that we fitted to DFT, searched at random for the complexes, intermediates and saddles, with protons passing directly or by way of the other molecules. It kept only paths on which the named etchant breaks the named bond, though a water may bind the centre too, and which leave the cluster's other bonds whole. So an attack by another of the molecules, on another bond or on a capping group may be faster. Most of that search ran on a quicker network that we taught to copy the potential, which then refined the lowest. A further search sought only a 1,2-shift, in which the oxidant's O binds one end of the bond, and the other end moves on to it as the oxidant splits. All structures are closed shells, so no path by way of radicals, or of the solid's own electrons and holes, was searched.", "structures_and_vibrations": "B3LYP-D4 in PySCF, in a C-PCM continuum of water with SMD's radii (but at least 2 Å for metals), then converged the lowest candidates, followed each saddle downhill to both its ends by relaxations in short steps, and gave the vibrations, by differences of its forces. Its basis is def2-SVP on H to F, and def2-TZVP on heavier atoms without the main groups' f functions, with diffuse functions on N, chalcogens and halogens. Every structure, vibration and energy here is from DFT or beyond. ", "energies": "Final energies are single points by PySCF, in the def2-TZVPD basis with density fitting, in SMD's continuum of water at 25 °C, with SMD18's radii for Br and I and at least 2 Å for each metal. Elements past Kr have def2's scalar-relativistic core potentials, and there is no other relativity, no spin–orbit coupling and no counterpoise correction. The second continuum is C-PCM, with 1.2 times the van der Waals radii (1.32 Å for H, and at least 2.4 Å for metals) and no surface tensions. The values in a vacuum are on the same structures. There most ions with two or more negative charges don't bind their last electrons, which only the basis holds in. CCSD(T) is a composite estimate of its basis limit in a vacuum, with ωB97M-V's solvation energy added: Hartree–Fock in quadruple zeta, MP2's correlation extrapolated from triple and quadruple zeta (both by PySCF), and Psi4's DLPNO-CCSD(T) less its local MP2 in triple zeta, with its normal cut-offs, but for a tight one on pairs and looser ones on triples. The bases are jun-cc-pV(n+d)Z for H, B to F and Al to Cl, cc-pwCVnZ for the d block, and aug-cc-pwCVnZ less its highest diffuse shell for the heavier p block, with core potentials from Cu on. The d block's outer cores and the heavier p block's d shells are correlated, and other cores are frozen. On 14 small reactions of ours, the local approximation was 0.014 eV (0.6% of their mean size) from canonical CCSD(T) on average, and at most 0.04 eV (3%), and bound every complex a little too weakly.", "charges_and_bond_orders": "Charges, Wiberg's bond orders (both in intrinsic atomic orbitals) and frontier levels are ωB97M-V's in SMD. Atoms are numbered by their lines in that point's own structure, and angles are in degrees.", "free_energies": "A free energy adds to each method's energy the zero-point and thermal terms of a rigid rotor and harmonic oscillator, with Grimme's free-rotor entropy for soft modes, at 1 mol/L. Each state is the lowest arrangement that was found for it, with no symmetry number or entropy of conformers, so values are for one bond. Changes of conformer and of hydrogen bonds, the moves of protons away from an intermediate's centre or within the reactants' and products' complexes, and a metal's uptake of water are all taken to be fast.", "barriers_and_rates": "The barrier is the largest rise in free energy along the path, from the separate reactants, their complex, or any intermediate that is reached before that rise's top. B3LYP-D4, with estimated thermal terms, judges which minima off the path are so reached. But where such a minimum seemed deep enough to raise the barrier, and its way in lay within about 30 kJ/mol of that top, ωB97M-V at 25 °C settles it for all methods. Every method's barrier is along the path that is lowest by ωB97M-V, which needn't be its own lowest. Rates are Eyring's, with no tunnelling or recrossing. The continuum is that of pure water at 25 °C at every temperature, which is a rough stand-in for a hot or concentrated bath, and its own entropy is counted in the energy. Bringing molecules together costs a gas's entropy here, so a barrier from the separate reactants probably grows too fast with temperature, by roughly 15 kJ/mol in 100 K, and these rates give no reliable activation energy."}, "known_errors": "These calculations missed their check against measurements, in every method. On 31 measured rates of molecules in water, ωB97M-V's barriers are 13 kJ/mol (17%) off on average, which is over a hundredfold in rate. It orders 49 of 53 clearly different pairs of molecules' rates rightly, but its differences are about as far off as the measured ones are large. Against 19 etch rates of Si, Ge and their compounds, each taken as one site's barrier, it's 27 kJ/mol (30%) off, and orders only 16 of 21 clear pairs rightly, so it doesn't predict selectivities. Its 22 activation energies are 30 kJ/mol (51%) too low on average. No molecule tested an oxidation, fluoride's attack on Si, or any bond of Si or Ge but Si–O, and nothing tested HfO₂, ZrO₂, a low-k film or any III–V compound but AlN. For bonds of Ge, ωB97M-V rightly makes SiGe slower than Si in TMAH, but with a barrier 40 kJ/mol (46%) too high. That of Ge in H₂O₂ is 57 (83%) too high, which wrongly makes it slower than Si there, though it really etches far faster. In our oxidations by peroxides, ωB97M-V is on average 14 kJ/mol (about 12% of the barrier) above CCSD(T) at 100 highest saddles whose O–O is over 1.7 Å, by up to 49, but on average level with it at 292 shorter ones. So a barrier with a long O–O is probably too high, and its choice between two mechanisms with unlike O–O lengths is unreliable. The products' complex is the lowest oxidised form that was found, which may lie further steps beyond the last saddle. In our own tests, three new searches in place of the one, with an earlier and less thorough way of following them up, moved 102 barriers by 4 kJ/mol (6%) on average, 13 of them by over 10, and by at most 26. Converging and vibrating the structures again in a triple-zeta basis on every atom moved 21 smaller cases' barriers by 1.2 kJ/mol (1.4%) on average, and by at most 4. The forces leave out the grid's response. Adding it, on a finer grid, moved 34 structures' free energies by 0.3 kJ/mol on average (0.4% of a typical barrier), and by at most 3.", "separate_reactants": {"about": "The zero of every level is the cluster alone at 1 mol/L, and the etchant together with its waters at 1 mol/L, each in the continuum.", "cluster": {"centre": "Ge2", "centre's_charge": 0.5, "centre's_neighbours": [{"atoms": "Ge2–H6", "group": "H, which leaves", "length_ang": 1.542, "bond_order": 0.95, "charge": -0.08}, {"atoms": "Ge2–O1", "group": "OH", "length_ang": 1.845, "bond_order": 0.73, "charge": -0.89, "hydrogen_bonds_accepted": 0, "angle_from_the_leaving_atom": 101}, {"atoms": "Ge2–Si3", "group": "SiH₃", "length_ang": 2.402, "bond_order": 0.96, "charge": 0.42, "angle_from_the_leaving_atom": 112}, {"atoms": "Ge2–Si4", "group": "SiH₃", "length_ang": 2.402, "bond_order": 0.96, "charge": 0.42, "angle_from_the_leaving_atom": 112}], "highest_filled_eV": -9.269, "lowest_empty_eV": 0.856}, "etchant_with_its_waters": {"molecules": "H₂O₂ + 3 H₂O", "highest_filled_eV": -10.452}}, "mechanism": "oxidation in several steps", "lowest_path_found": [{"point": "the reactants' complex", "molecules": "GeSi₂H₈O + H₂O₂ + 3 H₂O", "free_energy_at_25_C_kJ_per_mol": {"ωB97M-V": 20.4, "PBE0-D3(BJ)": 16.6, "r²SCAN-D4": 15.1, "LC-ωPBE-D3(BJ)": 21.0, "ωB97M-V in C-PCM": 18.8}, "energy_without_thermal_terms_by_ωB97M-V_kJ_per_mol": -34.1, "centre": "Ge2", "centre's_charge": 0.48, "centre's_neighbours": [{"atoms": "Ge2–H5", "group": "H, which leaves", "length_ang": 1.546, "bond_order": 0.94, "charge": -0.08}, {"atoms": "Ge2–O1", "group": "OH", "length_ang": 1.85, "bond_order": 0.7, "charge": -0.81, "hydrogen_bonds_accepted": 2, "angle_from_the_leaving_atom": 106}, {"atoms": "Ge2–Si3", "group": "SiH₃", "length_ang": 2.394, "bond_order": 0.98, "charge": 0.44, "angle_from_the_leaving_atom": 113}, {"atoms": "Ge2–Si4", "group": "SiH₃", "length_ang": 2.399, "bond_order": 0.97, "charge": 0.43, "angle_from_the_leaving_atom": 112}]}, {"point": "saddle 1", "what": "Between the two ends of its descents, Ge2–O7 forms, H20 moves from O7 to O8, H23 moves from O10 to O9 and H24 moves from O8 to O10.", "unstable_mode_per_cm": "380i", "that_mode_mostly_changes": ["O10–H23", "O9–H23"], "free_energy_at_25_C_kJ_per_mol": {"ωB97M-V": 102.8, "PBE0-D3(BJ)": 97.0}, "energy_without_thermal_terms_by_ωB97M-V_kJ_per_mol": 54.8, "centre": "Ge2", "centre's_charge": 0.5, "centre's_neighbours": [{"atoms": "Ge2–H5", "group": "H, which leaves", "length_ang": 1.544, "bond_order": 0.93, "charge": -0.1}, {"atoms": "Ge2–O1", "group": "OH", "length_ang": 1.903, "bond_order": 0.61, "charge": -0.95, "hydrogen_bonds_accepted": 0, "angle_from_the_leaving_atom": 101}, {"atoms": "Ge2–Si3", "group": "SiH₃", "length_ang": 2.38, "bond_order": 0.98, "charge": 0.43, "angle_from_the_leaving_atom": 116}, {"atoms": "Ge2–Si4", "group": "SiH₃", "length_ang": 2.393, "bond_order": 0.96, "charge": 0.41, "angle_from_the_leaving_atom": 115}, {"atoms": "Ge2–O7", "group": "O(O)", "length_ang": 2.458, "bond_order": 0.18, "charge": -0.57, "hydrogen_bonds_accepted": 1, "angle_from_the_leaving_atom": 81}], "other_changing_bonds": [{"atoms": "O7–H20", "length_ang": 1.546, "bond_order": 0.19}, {"atoms": "O8–H20", "length_ang": 1.027, "bond_order": 0.67}, {"atoms": "O8–H24", "length_ang": 1.556, "bond_order": 0.18}, {"atoms": "O9–H23", "length_ang": 1.158, "bond_order": 0.47}, {"atoms": "O10–H23", "length_ang": 1.266, "bond_order": 0.37}, {"atoms": "O10–H24", "length_ang": 1.024, "bond_order": 0.66}]}, {"point": "intermediate 1", "what": "an adduct", "molecules": "GeSi₂H₉O₃⁻ + H₃O⁺ + 2 H₂O", "free_energy_at_25_C_kJ_per_mol": {"ωB97M-V": 93.6, "PBE0-D3(BJ)": 88.5, "r²SCAN-D4": 75.0, "LC-ωPBE-D3(BJ)": 93.7, "ωB97M-V in C-PCM": 98.2}, "energy_without_thermal_terms_by_ωB97M-V_kJ_per_mol": 42.2, "centre": "Ge2", "centre's_charge": 0.48, "centre's_neighbours": [{"atoms": "Ge2–H5", "group": "H, which leaves", "length_ang": 1.542, "bond_order": 0.92, "charge": -0.1}, {"atoms": "Ge2–O1", "group": "OH", "length_ang": 2.004, "bond_order": 0.48, "charge": -0.9, "hydrogen_bonds_accepted": 1, "angle_from_the_leaving_atom": 87}, {"atoms": "Ge2–Si3", "group": "SiH₃", "length_ang": 2.391, "bond_order": 0.97, "charge": 0.42, "angle_from_the_leaving_atom": 118}, {"atoms": "Ge2–Si4", "group": "SiH₃", "length_ang": 2.406, "bond_order": 0.95, "charge": 0.4, "angle_from_the_leaving_atom": 124}, {"atoms": "Ge2–O7", "group": "O(O)", "length_ang": 2.159, "bond_order": 0.33, "charge": -0.55, "hydrogen_bonds_accepted": 1, "angle_from_the_leaving_atom": 79}], "imaginary_modes_counted_as_real_per_cm": ["32i"]}, {"point": "saddle 2", "what": "Between the two ends of its descents, H5–O7 forms, Ge2–H5 breaks and O6–O7 breaks.", "unstable_mode_per_cm": "726i", "that_mode_mostly_changes": ["H5–O7"], "free_energy_at_25_C_kJ_per_mol": {"ωB97M-V": 151.7, "PBE0-D3(BJ)": 142.4, "r²SCAN-D4": 114.2, "LC-ωPBE-D3(BJ)": 173.7, "ωB97M-V in C-PCM": 155.0}, "energy_without_thermal_terms_by_ωB97M-V_kJ_per_mol": 107.8, "centre": "Ge2", "centre's_charge": 0.58, "centre's_neighbours": [{"atoms": "Ge2–H5", "group": "H, which leaves", "length_ang": 1.612, "bond_order": 0.69, "charge": -0.04}, {"atoms": "Ge2–O1", "group": "OH", "length_ang": 1.884, "bond_order": 0.64, "charge": -0.92, "hydrogen_bonds_accepted": 0, "angle_from_the_leaving_atom": 99}, {"atoms": "Ge2–Si3", "group": "SiH₃", "length_ang": 2.395, "bond_order": 0.95, "charge": 0.41, "angle_from_the_leaving_atom": 114}, {"atoms": "Ge2–Si4", "group": "SiH₃", "length_ang": 2.388, "bond_order": 0.97, "charge": 0.42, "angle_from_the_leaving_atom": 114}, {"atoms": "Ge2–O7", "group": "O(O)", "length_ang": 2.169, "bond_order": 0.32, "charge": -0.53, "hydrogen_bonds_accepted": 1, "angle_from_the_leaving_atom": 50}], "other_changing_bonds": [{"atoms": "H5–O7", "length_ang": 1.668, "bond_order": 0.2}, {"atoms": "O6–O7", "length_ang": 1.702, "bond_order": 0.66}], "other_imaginary_modes_counted_as_real_per_cm": ["6i"]}, {"point": "the products' complex", "molecules": "GeSi₂H₈O₂ + 4 H₂O", "free_energy_at_25_C_kJ_per_mol": {"ωB97M-V": -362.6, "PBE0-D3(BJ)": -362.1, "r²SCAN-D4": -365.4, "LC-ωPBE-D3(BJ)": -363.2, "ωB97M-V in C-PCM": -363.8}, "energy_without_thermal_terms_by_ωB97M-V_kJ_per_mol": -423.2, "centre": "Ge2", "centre's_charge": 0.82, "centre's_neighbours": [{"atoms": "Ge2–H5", "group": "H(O), which leaves", "length_ang": 2.95, "bond_order": 0, "charge": 0.38}, {"atoms": "Ge2–O1", "group": "OH", "length_ang": 1.83, "bond_order": 0.74, "charge": -0.85, "hydrogen_bonds_accepted": 1}, {"atoms": "Ge2–Si3", "group": "SiH₃", "length_ang": 2.404, "bond_order": 0.95, "charge": 0.43}, {"atoms": "Ge2–Si4", "group": "SiH₃", "length_ang": 2.403, "bond_order": 0.95, "charge": 0.43}, {"atoms": "Ge2–O8", "group": "OH", "length_ang": 1.829, "bond_order": 0.74, "charge": -0.85, "hydrogen_bonds_accepted": 0}]}], "barrier": {"at_25_C_kJ_per_mol": {"ωB97M-V": 151.7, "PBE0-D3(BJ)": 142.4, "r²SCAN-D4": 114.2, "LC-ωPBE-D3(BJ)": 173.7, "ωB97M-V in C-PCM": 155.0}, "range_over_the_methods_kJ_per_mol": 59.5, "that_range_as_percent_of_ωB97M-V's_barrier": 39, "by_ωB97M-V_it_runs": "from the separate reactants to saddle 2", "its_parts_by_ωB97M-V_kJ_per_mol": {"energy_in_a_vacuum": 74.3, "the_continuum": 33.4, "zero_point_energy": -3.3, "thermal_enthalpy": 2.4, "minus_T_times_entropy": 44.8}, "the_same_rise_by_the_structures'_B3LYP-D4_kJ_per_mol": 139.3}, "rates": [{"celsius": 25, "barrier_by_ωB97M-V_kJ_per_mol": 151.7, "log10_of_the_rate_per_second_with_1_mol_per_L_of_etchant": {"ωB97M-V": -13.8, "PBE0-D3(BJ)": -12.2, "r²SCAN-D4": -7.2, "LC-ωPBE-D3(BJ)": -17.6, "ωB97M-V in C-PCM": -14.4}, "log10_of_the_dilute_rate_constant_from_the_separate_reactants_by_ωB97M-V_L_per_mol_s": -13.8}, {"celsius": 80, "barrier_by_ωB97M-V_kJ_per_mol": 161.0, "log10_of_the_rate_per_second_with_1_mol_per_L_of_etchant": {"ωB97M-V": -10.9, "PBE0-D3(BJ)": -9.6, "r²SCAN-D4": -5.4, "LC-ωPBE-D3(BJ)": -14.2, "ωB97M-V in C-PCM": -11.4}}], "another_path": {"mechanism": "oxidation in one step", "points": ["the reactants' complex", {"point": "saddle 3", "what": "Between the two ends of its descents, Ge2–O6 forms, H5–O6 forms, Ge2–H5 breaks, O6–O7 breaks, H18 moves from O6 to O9, H20 moves from O8 to O7 and H23 moves from O9 to O8.", "unstable_mode_per_cm": "917i", "that_mode_mostly_changes": ["H5–O6", "Ge2–H5"], "free_energy_at_25_C_kJ_per_mol": {"ωB97M-V": 154.0, "PBE0-D3(BJ)": 119.6, "r²SCAN-D4": 77.3, "LC-ωPBE-D3(BJ)": 178.2, "ωB97M-V in C-PCM": 155.7}, "energy_without_thermal_terms_by_ωB97M-V_kJ_per_mol": 107.7, "centre": "Ge2", "centre's_charge": 0.52, "centre's_neighbours": [{"atoms": "Ge2–H5", "group": "H, which leaves", "length_ang": 1.677, "bond_order": 0.6, "charge": 0.03}, {"atoms": "Ge2–O1", "group": "OH", "length_ang": 1.827, "bond_order": 0.77, "charge": -0.86, "hydrogen_bonds_accepted": 1, "angle_from_the_leaving_atom": 103}, {"atoms": "Ge2–Si3", "group": "SiH₃", "length_ang": 2.399, "bond_order": 0.96, "charge": 0.46, "angle_from_the_leaving_atom": 108}, {"atoms": "Ge2–Si4", "group": "SiH₃", "length_ang": 2.406, "bond_order": 0.95, "charge": 0.45, "angle_from_the_leaving_atom": 105}, {"atoms": "Ge2–O6", "group": "OH(O)", "length_ang": 2.932, "bond_order": 0.11, "charge": -0.47, "hydrogen_bonds_accepted": 0, "angle_from_the_leaving_atom": 13}], "other_changing_bonds": [{"atoms": "H5–O6", "length_ang": 1.356, "bond_order": 0.3}, {"atoms": "O6–O7", "length_ang": 1.777, "bond_order": 0.65}]}, "the products' complex"], "barrier_at_25_C_kJ_per_mol": {"ωB97M-V": 154.0, "PBE0-D3(BJ)": 119.6, "r²SCAN-D4": 77.3, "LC-ωPBE-D3(BJ)": 178.2, "ωB97M-V in C-PCM": 155.7}}, "net_reaction": {"about": "That bond's reaction with the neutral reagent, between separate molecules in the continuum with no explicit water, each at 1 mol/L but for water, which is pure. The path's own products may differ from these, as by taking up water. Against eight measured equilibria, ωB97M-V's net reactions are 28 kJ/mol (109%) too favourable for the four in which HF replaces a borate's OH, and 6 (47%) off on average for the rest.", "smiles": "OO + [OH][GeH]([SiH3])[SiH3] >> O + [OH][Ge]([OH])([SiH3])[SiH3]", "free_energy_at_25_C_kJ_per_mol": {"ωB97M-V": -372.8, "PBE0-D3(BJ)": -366.6, "r²SCAN-D4": -369.2, "LC-ωPBE-D3(BJ)": -372.8, "CCSD(T)": -382.7, "ωB97M-V in C-PCM": -368.2}, "energy_without_thermal_terms_by_ωB97M-V_kJ_per_mol": -389.4}, "other_saddles_or_held_points": {"about": "These are the structures' own B3LYP-D4 energies, with no thermal terms, above the reactants' complex. None is on the paths above.", "list": [{"between": ["the reactants' complex", "a side reaction's product"], "is_a_saddle": true, "energy_kJ_per_mol": 77.8, "changing_bonds_ang": ["O–Ge 2.00", "Ge–O 2.17", "O–H 1.50", "O–H 1.04", "O–H 1.32", "O–H 1.52", "O–H 1.13", "O–H 1.04"]}]}, "starts_in_the_search": 12554, "series": ["Ge–H, with OH or SiH₃ on the centre, in which what changes is the number of SiH₃ groups on the centre", "M(OH)–H with two M′H₃ groups, in which what changes is the elements M and M′", "Ge(SiH₃)₂(OH)–H with each etchant"], "structures_ang": {"the separate cluster": ["O -0.062 -1.923 1.148", "Ge 0.509 -0.267 0.570", "Si -1.205 1.333 1.089", "Si 1.058 -0.444 -1.761", "H -0.868 -2.200 0.685", "H 1.766 -0.060 1.440", "H -2.443 0.994 0.341", "H -0.759 2.695 0.695", "H -1.500 1.316 2.546", "H -0.163 -0.792 -2.533", "H 1.589 0.853 -2.253", "H 2.079 -1.503 -1.968"], "the reactants' complex": ["O -0.631 -0.194 0.145", "Ge -0.560 -0.349 1.988", "Si 1.304 -1.824 2.274", "Si -0.303 1.877 2.845", "H -1.900 -0.990 2.415", "O 0.524 1.661 -2.211", "O 1.315 1.224 -1.086", "O 0.505 -0.572 -3.661", "O -0.248 -2.214 -1.616", "O -2.042 1.776 -1.100", "H -0.403 -1.521 -0.923", "H 2.533 -1.161 1.770", "H 1.474 -2.149 3.712", "H 1.074 -3.075 1.506", "H 0.971 2.451 2.343", "H -1.434 2.727 2.393", "H -0.275 1.844 4.330", "H 0.544 0.860 -2.816", "H -1.204 1.838 -1.614", "H 1.384 -0.822 -3.985", "H 0.284 -1.241 -2.960", "H 0.465 -2.767 -1.260", "H 0.662 0.683 -0.560", "H -2.714 1.509 -1.746", "H -1.327 0.426 -0.183"], "saddle 1": ["O 0.125 -1.627 -4.012", "Ge -0.140 -1.043 -2.221", "Si 0.610 1.208 -2.418", "Si 1.175 -2.554 -0.912", "H -1.667 -1.228 -2.081", "O -1.688 0.470 0.243", "O -0.402 -0.193 0.071", "O 1.353 1.078 1.454", "O -2.129 0.791 2.752", "O 0.025 1.469 3.624", "H -0.145 -2.551 -4.120", "H 0.805 1.629 -3.834", "H -0.377 2.138 -1.804", "H 1.906 1.374 -1.712", "H 0.309 -3.418 -0.066", "H 2.105 -1.811 -0.023", "H 1.993 -3.443 -1.784", "H -1.970 0.656 1.747", "H -1.578 1.328 -0.208", "H 0.655 0.603 0.870", "H 1.583 1.895 0.986", "H -2.413 -0.065 3.116", "H -1.113 1.087 3.221", "H 0.626 1.344 2.804", "H 0.356 0.863 4.308"], "intermediate 1": ["O 0.950 -1.932 0.991", "Ge 0.882 -0.014 0.414", "Si 2.887 0.696 1.507", "Si -1.207 0.504 1.489", "H 1.002 -0.519 -1.038", "O 0.222 2.926 0.154", "O 0.755 1.851 -0.667", "O -1.072 1.112 -2.346", "O -0.864 -2.892 -0.589", "O -2.100 -1.086 -1.785", "H 0.771 -2.053 1.936", "H 3.005 0.079 2.856", "H 4.086 0.300 0.719", "H 2.913 2.175 1.671", "H -1.849 -0.759 1.949", "H -2.171 1.207 0.605", "H -0.982 1.340 2.699", "H -2.415 -1.465 -2.624", "H -0.375 1.458 -1.681", "H -1.786 1.768 -2.350", "H -1.611 -0.158 -2.001", "H -0.148 -2.569 0.066", "H -0.407 -3.472 -1.217", "H 1.024 3.328 0.530", "H -1.509 -1.825 -1.289"], "saddle 2": ["O 1.223 -3.360 1.066", "Ge 0.390 -1.701 0.743", "Si 0.569 -0.469 2.789", "Si -1.753 -2.430 -0.018", "H 1.362 -1.161 -0.424", "O -0.883 1.351 -0.493", "O 0.270 0.099 -0.461", "O -2.291 0.555 -2.568", "O 0.621 3.451 -0.942", "O 2.486 1.685 -0.070", "H 2.144 -3.246 1.348", "H 0.461 -1.368 3.969", "H -0.514 0.544 2.857", "H 1.879 0.233 2.845", "H -2.157 -3.710 0.622", "H -1.723 -2.619 -1.492", "H -2.764 -1.392 0.306", "H -0.337 2.171 -0.736", "H -1.404 1.083 -1.312", "H -2.227 1.149 -3.334", "H -1.962 -0.300 -2.891", "H 1.447 2.987 -0.653", "H 0.759 3.667 -1.878", "H 2.670 1.734 0.881", "H 1.733 1.045 -0.154"], "the products' complex": ["O 0.514 0.894 -1.024", "Ge 0.851 -0.573 0.017", "Si 2.633 0.150 1.459", "Si 1.020 -2.537 -1.357", "H -2.066 -1.010 -0.026", "O -1.503 0.195 -2.743", "O -2.812 -1.039 -0.681", "O -0.673 -0.851 0.989", "O -0.343 2.952 0.534", "O -1.021 1.319 2.619", "H -0.188 0.703 -1.699", "H 3.882 0.265 0.666", "H 2.819 -0.851 2.539", "H 2.287 1.468 2.046", "H -0.298 -2.817 -1.977", "H 2.037 -2.303 -2.411", "H 1.432 -3.685 -0.512", "H -0.341 1.363 3.308", "H -2.975 -1.982 -0.835", "H -0.823 -0.115 1.638", "H -0.006 2.247 -0.078", "H 0.414 3.538 0.686", "H -2.038 0.947 -3.039", "H -2.055 -0.263 -2.059", "H -0.744 1.986 1.940"], "saddle 3": ["O 0.297 -0.539 -1.613", "Ge -0.063 -1.598 -0.169", "Si -1.773 -3.110 -0.908", "Si 1.986 -2.320 0.866", "H -0.747 -0.525 0.922", "O -1.067 0.743 1.281", "O -1.446 2.390 1.831", "O 0.532 3.358 0.232", "O -1.729 1.335 -1.288", "O 2.076 1.370 -0.842", "H 0.998 0.128 -1.381", "H -1.208 -4.031 -1.926", "H -2.260 -3.880 0.262", "H -2.879 -2.317 -1.498", "H 2.699 -3.248 -0.046", "H 1.656 -3.008 2.138", "H 2.825 -1.125 1.131", "H -1.359 0.998 0.356", "H -1.148 2.252 2.746", "H -0.163 3.053 0.874", "H 1.037 4.037 0.703", "H -1.038 0.720 -1.628", "H -1.398 2.222 -1.497", "H 1.533 2.078 -0.410", "H 2.637 1.017 -0.135"]}, "run_times": ["search by a learned potential (OrbMol-v2) plus a model of solvation, 2 runs (25 atoms): 371 to 531 s each on 32 vCPUs (AMD EPYC).", "convergence of saddles, with the descents to their ends, by B3LYP-D4 in C-PCM water, in PySCF, 3 runs (25 atoms): 844 to 941 s each on 8 vCPUs (AMD EPYC, Intel Xeon).", "relaxation of the lowest candidates by B3LYP-D4 in C-PCM water, in PySCF, 4 runs (25 atoms): 76 to 373 s each on 8 vCPUs (AMD EPYC).", "vibrations by B3LYP-D4 in C-PCM water, in PySCF, 7 runs (13 to 25 atoms): 110 to 759 s each on 16 vCPUs (AMD EPYC, Intel Xeon).", "def2-TZVPD single points in PySCF, in four functionals in SMD water, and in ωB97M-V also in C-PCM and a vacuum, 12 runs (3 to 25 atoms): 18 to 1,058 s each on 4 vCPUs (AMD EPYC, Intel Xeon).", "search by a learned potential (OrbMol-v2) plus a model of solvation, 4 runs (12 to 13 atoms): 15 to 167 s each on 16 vCPUs (AMD EPYC).", "relaxation of the lowest candidates by B3LYP-D4 in C-PCM water, in PySCF, 5 runs (3 to 13 atoms): 17 to 130 s each on 4 vCPUs (AMD EPYC).", "vibrations by B3LYP-D4 in C-PCM water, in PySCF, 4 runs (3 to 13 atoms): 7 to 249 s each on 4 vCPUs (AMD EPYC, Intel Xeon).", "search by a learned potential (OrbMol-v2) plus a model of solvation, 2 runs (3 to 4 atoms): 10 to 60 s each on 4 vCPUs (AMD EPYC)."]}